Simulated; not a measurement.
{"formula": "TlCeNiSe3", "space_group": "P2_1/m", "property": "electric field gradients and quadrupole couplings", "method": {"name": "r²SCAN+rVV10", "program": "our DFT code", "known_error": "In our tests on 74 crystals, none a known magnet or with a U, 83 quadrupole couplings lay typically 10% from the measured ones, but small ones can be far off, and in four salts with nearly degenerate d orbitals Fe's Mössbauer splittings were mostly 1.6 to 3 times too large."}, "notes": ["The gradients are for atoms at rest. Vzz is the tensor's principal value of largest size. A coupling is the size of eQVzz/h, for the isotope's tabulated quadrupole moment Q (Stone, IAEA, INDC(NDS)-0833, 2021). A site's number counts its element's sites in the structure's order.", "Spin–orbit coupling is left out, which can move the gradients at and beside Tl and Ce. In our tests it moved some heavy elements' by next to nothing, and Bi's in Bi₂Se₃ by over half.", "The gradient at Ni is less sure than the known error says. In our repeats of gradients over 0.3 × 10²¹ V/m² that passed our other checks, our DFT code's and VASP's sizes differed by over a quarter at 17 of 48 sites of Ni and 12 of 44 of Ir, against 4% of all others.", "We haven't compared a gradient at Tl with measurement, so the known error doesn't cover it.", "The gradients are those of the magnetic state, whose order, uneven filling of the orbitals or slight distortion can give a site a gradient or an asymmetry that the structure's symmetry forbids. Where it makes a site's atoms differ, the largest is given. An NQR line leaves out the hyperfine field of that order, which would split it.", "The remaining notes are on the crystal's structure and ground state.", "r²SCAN leaves the 4f electron of trivalent Ce at the Fermi level, which can make an insulator a metal. A partly filled 4f shell has several states in r²SCAN, and a calculation can end in one that is up to 0.1 eV per atom above the lowest.", "Without a U, r²SCAN+rVV10 can turn an insulating sulfide or selenide with moments into a metal, as r²SCAN did GaV₄S₈ in our tests, though most such metals had no gap in HSE06 either.", "r²SCAN+rVV10 can give a metal moments that are too large, or that the real one lacks, and can choose the wrong order."], "caution": "Some of these results are doubtful; see the notes after them.", "structure": {"cell": {"a": 9.112, "b": 4.119, "c": 9.228, "beta": 105.29}, "sites": [["Tl", "2e", 0.1894, 0.25, 0.2206], ["Ce", "2e", 0.6743, 0.25, 0.1627], ["Ni", "2e", 0.0806, 0.25, 0.585], ["Se", "2e", 0.1089, 0.25, 0.8538], ["Se", "2e", 0.5511, 0.25, 0.8346], ["Se", "2e", 0.8116, 0.25, 0.4838]], "relaxed_in": "r²SCAN+rVV10", "starting_structure": "a calculated one from the Alexandria database"}, "values": {"sites": {"Tl": {"Vzz_1e21_V_per_m2": 3.91, "asymmetry": 0.59}, "Ce": {"Vzz_1e21_V_per_m2": null}, "Ni": {"Vzz_1e21_V_per_m2": 8.64, "asymmetry": 0.08, "Vzz_axis": "towards a neighbouring Se", "isotope": "61Ni", "quadrupole_coupling_size_MHz": 33.9, "highest_NQR_line_MHz": 16.9}, "Se1": {"Vzz_1e21_V_per_m2": 13.4, "asymmetry": 0.28}, "Se2": {"Vzz_1e21_V_per_m2": 3.58, "asymmetry": 0.27}, "Se3": {"Vzz_1e21_V_per_m2": -8.37, "asymmetry": 0.63}}}, "ground_state": {"method": "r²SCAN+rVV10", "program": "our DFT code", "energy_above_hull_meV_per_atom": 86, "magnetic_order": "antiferromagnetic", "kind_of_order_is_decided_in_this_method": false}, "notes_on_the_results": {"notes": ["In 10²¹ V/m², Vzz comes out as +3.64 (asymmetry 0.86) at Ce. That isn't given as a value, since the f shell may be partly filled, and this calculation can't be relied on for which of its orbitals are filled.", "By Löwdin's projections, Ni's d orbitals hold 8.68 electrons, and dxy + dx²−y² − (dxz + dyz)/2 − dz² is +0.25, with z along the axis of Vzz. These counts move charge from anions to cations, so they compare only between sites with like neighbours, and to about 0.03 electron. A positive imbalance makes Vzz more positive, but uneven p orbitals, which aren't counted, often outweigh it.", "At Tl, Se1, Se2 and Se3, a coarser mesh of k-points may change the gradient by up to a quarter, or by 0.04 × 10²¹ V/m² where it is small.", "Where the asymmetry is near 1, Vzz's sign and axis say little.", "The remaining notes are on the crystal's structure and ground state.", "The magnetic order is undecided, since the lowest states are too close to rank with confidence.", "The ground state leaves out spin–orbit coupling, which would change its few states at the Fermi level.", "A further run with spin–orbit coupling ended with markedly other moments than the ground state's, which may or may not be the coupling's doing."]}, "run_times": {"this_property": ["Our DFT code, r²SCAN+rVV10 single point with electric field gradients, with its SCF unconverged, 2 runs (24 atoms, spin-polarised): 15 min (144 k-points) and 28 min (288 k-points) on 16 vCPUs (Intel Xeon).", "Our DFT code, r²SCAN+rVV10 single point with electric field gradients (24 atoms, 288 k-points, spin-polarised): 6.5 min on 16 vCPUs (AMD EPYC).", "Our DFT code, r²SCAN+rVV10 single point with electric field gradients (24 atoms, 144 k-points, spin-polarised): 12 min on 32 vCPUs (Intel Xeon).", "Our DFT code, r²SCAN+rVV10 single point, with its SCF unconverged (24 atoms, 144 k-points, spin-polarised): 18 min on 16 vCPUs (Intel Xeon).", "Our DFT code, r²SCAN+rVV10 single point (24 atoms, 144 k-points, spin-polarised): 23 min on 32 vCPUs (Intel Xeon).", "Together these used 36 vCPU-hours."]}}